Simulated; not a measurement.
{"formula": "Na10CaSn12", "space_group": "I-43m", "property": "Mössbauer parameters", "of": {"nucleus": "119Sn"}, "method": {"name": "r²SCAN", "program": "dft", "known_error": "In our tests its isomer shifts missed 27 measured ones by 0.12 mm/s on average, and its splittings were typically a quarter off, and too large for tin(II)."}, "notes": ["The parameters are for atoms at rest. Velocities are for the γ ray of 23.87 keV. The splitting has the sign of eQVzz, for the excited level's tabulated quadrupole moment Q of −132 mb (Stone, IAEA, INDC(NDS)-0833, 2021).", "The isomer shift is against CaSnO₃ or SnO₂, from the density at the nucleus by a straight line that is fitted to the measured shifts of 27 sites. How well it ranks similar crystals hasn't been tested.", "Spin–orbit coupling is left out, which can move the gradients at and beside Sn. In our tests it moved some heavy elements' by next to nothing, and Bi's in Bi₂Se₃ by over half."], "values": {"sites": {"Sn": {"isomer_shift_mm_per_s": 2.26, "quadrupole_splitting_mm_per_s": 0.76, "Vzz_1e21_V_per_m2": -8.39, "asymmetry": 0.76, "Vzz_axis": "at 56° to its shortest bond (to Sn)"}}}, "structure": {"cell": {"a": 11.211}, "sites": [["Na", "8c", 0.1937, 0.1937, 0.1937], ["Na", "12d", 0.25, 0.5, 0], ["Ca", "2a", 0, 0, 0], ["Sn", "24g", 0.091, 0.091, 0.7212]], "relaxed_in": "r²SCAN", "starting_structure": "a measured one from the Crystallography Open Database"}, "ground_state": {"method": "r²SCAN", "program": "dft", "energy_above_hull_meV_per_atom": 0, "magnetic_order": "none"}, "notes_on_the_results": {"notes": ["By Löwdin's projections, Sn's valence shell holds 1.55 s and 3.01 p electrons, of which the p orbital along the axis of Vzz holds 1.14 electrons, and the two across it 0.94 each on average. These counts move charge from anions to cations, so they compare only between sites with like neighbours, and to about 0.03 electron. In our tests such counts followed large changes of a gradient, but not always those of about 10%. In a few test crystals an s electron was worth about +3.6 mm/s of shift, and a p electron −0.4.", "The remaining notes are on the crystal's structure and ground state.", "At its size, the gap in r²SCAN is typically 20 to 40% too narrow, by our tests, and can be under half the real one."]}, "run_times": {"this_property": ["r²SCAN single point with electric field gradients (23 atoms, 4×4×4 k-mesh): 24 s on 4 vCPUs (AMD EPYC).", "r²SCAN single point (23 atoms, 4×4×4 k-mesh): 40 s on 4 vCPUs (AMD EPYC).", "Together these used 4.3 vCPU-minutes."]}}